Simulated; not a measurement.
{"formula": "KAg2YF6", "space_group": "R3", "property": "electric field gradients and quadrupole couplings", "method": {"name": "r²SCAN", "program": "dft", "known_error": "In our tests on 74 crystals, 83 quadrupole couplings of various elements lay typically 10% from the measured ones, and within 25% four times in five, though small ones can be far off."}, "notes": ["The gradients are for atoms at rest. Vzz is the tensor's principal value of largest size. A coupling is the size of eQVzz/h, for the isotope's tabulated quadrupole moment Q (Stone, IAEA, INDC(NDS)-0833, 2021). A site's number counts its element's sites in the structure's order.", "The remaining notes are on the crystal's structure and ground state.", "r²SCAN puts Cu's and Ag's filled d levels too high, so such a compound's gap is typically 1 to 2 eV too narrow, and can close."], "structure": {"cell": {"a": 6.183, "c": 15.695}, "sites": [["K", "3a", 0, 0, 0], ["Ag", "3a", 0, 0, 0.2206], ["Ag", "3a", 0, 0, 0.7261], ["Y", "3a", 0, 0, 0.5079], ["F", "9b", 0.0363, 0.3443, 0.1096], ["F", "9b", 0.0705, 0.6792, 0.2651]], "relaxed_in": "r²SCAN", "starting_structure": "a calculated one from the Alexandria database"}, "values": {"sites": {"K": {"Vzz_1e21_V_per_m2": 1.14, "asymmetry": 0.0, "Vzz_axis": "along c", "isotope": "39K", "quadrupole_coupling_size_MHz": 1.67, "highest_NQR_line_MHz": 0.833}, "Ag1": {"Vzz_1e21_V_per_m2": 7.07, "asymmetry": 0.0}, "Ag2": {"Vzz_1e21_V_per_m2": 3.14, "asymmetry": 0.0}, "Y": {"Vzz_1e21_V_per_m2": 2.37, "asymmetry": 0.0}, "F1": {"Vzz_1e21_V_per_m2": 2.93, "asymmetry": 0.59}, "F2": {"Vzz_1e21_V_per_m2": 3.11, "asymmetry": 0.53}}}, "ground_state": {"method": "r²SCAN", "program": "dft", "energy_above_hull_meV_per_atom": 89, "magnetic_order": "none"}, "run_times": {"this_property": ["r²SCAN single point with electric field gradients (10 atoms, 6×6×6 k-mesh): 24 s on 4 vCPUs (Intel Xeon)."]}}